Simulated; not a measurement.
{"formula": "La2ScPt3Si4", "space_group": "P-4m2", "property": "orbital make-up of the electronic states", "method": {"name": "r²SCAN, with Löwdin's projections of the states", "program": "our DFT code", "known_error": "In our tests on 61 crystals, our DFT code and VASP agreed within 0.05 eV on a centre and 1 point on a share nine times in ten, but another choice of orbitals often changes a share by 10 to 60% of itself, and typically moves a centre by 0.1 eV, or by 0.3 for an early metal's d and 0.7 for a metal's p."}, "notes": ["Our DFT code projects the states on free atoms' orbitals, made orthogonal by Löwdin's method, and our own script averages over energy, so counts and shares are approximate.", "A shell's centre is the mean energy of the middle 80% of its filled states, over all its element's atoms, and its marks are the means around their 10% and 90% points. Its count includes its share of the bonds, so a formally empty shell has one too.", "Energies are from the Fermi level, and states are counted down to −12 eV, or −17 for La 5d, Sc 3d and Si 3p. A shell may have gaps between its marks, so its centre is a mean and needn't be a level. Weight in a distant band can pull a mark far out, and the centre too.", "Densities of states are of both spins, and are converged to about 5%, except beside narrow peaks and in dips. Those at the Fermi level are averaged over about 0.1 eV, so beside a steep edge they take in its tail.", "The rest of the states lies in shells that aren't named, such as most elements' outer s, or in no orbital, as between the atoms. Most metals' empty p shells aren't projected on, so their neighbours' counts and shares take in part of that weight.", "The d shells of La and Sc are wide enough to take in part of the neighbours' states, so their weight in the filled states and at the Fermi level can be too high.", "The f shell of La is empty in the free atom, so its count is mixed in from other states, and its weight in the filled states and at the Fermi level depends much on the projection.", "These states are calculated without spin–orbit coupling, which would split Pt 5d."], "structure": {"cell": {"a": 4.265, "c": 10.567}, "sites": [["La", "2g", 0, 0.5, 0.2629], ["Sc", "1a", 0, 0, 0], ["Pt", "1b", 0.5, 0.5, 0], ["Pt", "2g", 0, 0.5, 0.6122], ["Si", "1c", 0.5, 0.5, 0.5], ["Si", "1d", 0, 0, 0.5], ["Si", "2g", 0, 0.5, 0.8483]], "relaxed_in": "r²SCAN", "starting_structure": "a calculated one from the Alexandria database"}, "values": {"filled_shells": {"La 5d": {"electrons_per_atom": 2.2, "centre_eV": -2.75, "lower_mark_eV": -7.8, "upper_mark_eV": -0.5}, "La 4f": {"electrons_per_atom": 0.2, "centre_eV": -1.82, "lower_mark_eV": -5.6, "upper_mark_eV": -0.2}, "Sc 3d": {"electrons_per_atom": 1.8, "centre_eV": -1.99, "lower_mark_eV": -6.2, "upper_mark_eV": -0.3}, "Pt 5d": {"electrons_per_atom": 8.9, "centre_eV": -4.11, "lower_mark_eV": -6.1, "upper_mark_eV": -2.1}, "Si 3p": {"electrons_per_atom": 2.9, "centre_eV": -3.28, "lower_mark_eV": -7.0, "upper_mark_eV": -0.7}}, "states_at_the_fermi_level_per_eV_per_atom": 0.4, "mean_states_per_eV_per_atom_in_ranges_from_the_fermi_level": {"−1.5 to 0 eV": 0.61, "−0.3 to 0 eV": 0.4, "0 to 0.3 eV": 0.4, "0 to 1.5 eV": 0.45}, "shares_at_the_fermi_level_percent": {"Si 3p": 29, "La 5d": 22, "Sc 3d": 18, "Pt 5d": 16, "La 4f": 4, "the rest": 11}, "states_at_the_fermi_level_per_eV_per_atom_of_its_element": {"La 5d": 0.44, "La 4f": 0.084, "Sc 3d": 0.71, "Pt 5d": 0.21, "Si 3p": 0.28}}, "ground_state": {"method": "r²SCAN", "program": "our DFT code", "energy_above_hull_meV_per_atom": 59, "magnetic_order": "none"}, "notes_on_the_results": {"notes": ["Within 1.5 eV of the Fermi level the density of states, per eV and atom and averaged over about 0.1 eV, is highest (1.05) at −1.40 eV. It stays above half of that from −1.73 to −0.48 eV, which reaches beyond those 1.5 eV. Within 1.5 eV of the Fermi level it is lowest (0.18) at +0.65 eV."]}, "run_times": {"this_property": ["Our DFT code, r²SCAN single point with density of states (10 atoms, 256 k-points, 1,792-point k-mesh for the density of states): 29 s on 16 vCPUs (AMD EPYC)."]}}